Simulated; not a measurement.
{"formula": "Co4Ir5", "space_group": "Immm", "property": "surface energy and work function", "of": {"face": "(0 0 1)", "terminations": ["3 Ir, with Co2Ir at 1.84 Å beneath it as cut", "Co2Ir, with Co2Ir at 1.80 Å beneath it as cut"]}, "method": {"name": "r²SCAN on a slab", "program": "dft", "known_error": "In our r²SCAN tests on four faces of Fe and Ni, work functions were 0.25 to 1.0 eV too low, and Fe's mean surface energy matched measurement; other magnets' are untested."}, "notes": ["The slab was started in the crystal's magnetic order, and no other was tried at the face.", "The surface stress is rough: in our test on one face of a metal, it went from 0.8 to 1.9 N/m with the mesh and the thickness.", "The moments are sizes, for each element's outermost atoms, however deep those lie. Each is within a sphere whose radius is about 0.4 of its atom's shortest bond, so a change in that bond at the face changes the value by that alone.", "The cut breaks 37.9 Co–Ir (2.61 Å) and 18.9 Ir–Ir (2.68 Å) bonds per nm², for the two new faces together.", "The slab's two sides differ, so its energy and stress are their means, and any pair of numbers is in the order of the terminations.", "The slab is bare and stoichiometric. A learned potential (PET-OMat) chose its cut and starting positions, from which r²SCAN relaxed it, with its middle held. A reconstruction may have been missed, and no other thickness was tried.", "The values leave out spin–orbit coupling.", "The remaining notes are on the crystal's structure and ground state.", "r²SCAN puts the magnetic metals Cr, Fe and Co too low in energy beside many of their compounds, so one that has been made can seem unstable, most of all where that element is among its competing phases.", "r²SCAN can give a metal moments that are too large, or that the real one lacks, and can choose the wrong order."], "structure": {"cell": {"a": 2.665, "b": 7.925, "c": 10.971}, "sites": [["Co", "8l", 0, 0.3357, 0.334], ["Ir", "2a", 0, 0, 0], ["Ir", "4g", 0, 0.3286, 0], ["Ir", "4i", 0, 0, 0.3275]], "relaxed_in": "r²SCAN", "starting_structure": "a calculated one from the Alexandria database", "slab": {"atoms": 18, "thickness_A": 11.0, "surface_cell": {"a": 2.66, "b": 7.93, "gamma": 90.0}}}, "values": {"mean_surface_energy_J_per_m2": 2.69, "work_function_eV": [5.49, 4.57], "mean_tensile_surface_stress_averaged_over_directions_N_per_m": 2.7, "outer_atoms_move_out_from_slab_middle_A": [{"Ir": -0.04}, {"Ir": -0.01, "Co": -0.08}], "moment_within_spheres_of_topmost_atoms_μB": [{"Co": 2.09, "Ir": {"least": 0.33, "greatest": 0.67}}, {"Co": 2.15, "Ir": 0.91}], "their_moment_within_spheres_in_the_crystal_μB": [{"Co": 1.91, "Ir": 0.0}, {"Co": 1.91, "Ir": 0.39}]}, "ground_state": {"method": "r²SCAN", "program": "dft", "energy_above_hull_meV_per_atom": 71, "magnetic_order": "antiferromagnetic"}, "notes_on_the_results": {"notes": ["Another cut of this face gives 2.65 J/m²."]}, "run_times": {"this_property": ["The learned potential PET-OMat, first guess at the structure, which DFT may not use (18 atoms): 14 s on 4 vCPUs (Intel Xeon).", "The learned potential PET-OMat, screening and relaxations of candidate slabs, 3 runs (at most 96 atoms): from 45 s (1 face) to 2.0 min (13 faces) on 16 vCPUs (Intel Xeon), summing to 3.6 min.", "r²SCAN relaxation in a fixed cell, 5 runs (spin-polarised, cell with vacuum): from 73 s (18 atoms, 70 k-points, 4 steps) to 8.6 min (36 atoms, 42 k-points, 10 steps) on 16 vCPUs (Intel Xeon), summing to 21 min.", "r²SCAN single point, 8 runs (spin-polarised): from 47 s (18 atoms, 945 k-points) to 5.4 min (36 atoms, 504 k-points) on 16 vCPUs, summing to 23 min.", "r²SCAN single point (18 atoms, 924 k-points, spin-polarised): 6 s on one H100 GPU.", "Together these used 13 vCPU-hours and 6 s of an H100.", "These runs were for 5 cuts of its faces together."]}}